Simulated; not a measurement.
{"formula": "Ti6Rh5Pd", "space_group": "Immm", "property": "electric field gradients and quadrupole couplings", "method": {"name": "r²SCAN", "program": "our DFT code", "known_error": "In our tests on 74 crystals, none a known magnet or with a U, 83 quadrupole couplings lay typically 10% from the measured ones, but small ones can be far off, and in four salts with nearly degenerate d orbitals Fe's Mössbauer splittings were mostly 1.6 to 3 times too large."}, "notes": ["The gradients are for atoms at rest. Vzz is the tensor's principal value of largest size. A coupling is the size of eQVzz/h, for the isotope's tabulated quadrupole moment Q (Stone, IAEA, INDC(NDS)-0833, 2021). A site's number counts its element's sites in the structure's order.", "The gradient at Pd is what is left of large parts that cancel. In our repeats of gradients over 0.3 × 10²¹ V/m² that passed our other checks, our DFT code's and VASP's sizes differed by over a quarter at 3 of 36 sites of Pd and 12 of 55 of Pt.", "The gradients are those of the magnetic state, whose order, uneven filling of the orbitals or slight distortion can give a site a gradient or an asymmetry that the structure's symmetry forbids. Where it makes a site's atoms differ, the largest is given. An NQR line leaves out the hyperfine field of that order, which would split it."], "caution": "Some of these results are doubtful; see the notes after them.", "values": {"sites": {"Ti1": {"Vzz_1e21_V_per_m2": -0.62, "asymmetry": 0.37, "Vzz_axis": "along b", "isotope": "49Ti", "quadrupole_coupling_size_MHz": 3.69, "highest_NQR_line_MHz": 0.78}, "Ti2": {"Vzz_1e21_V_per_m2": 0.19, "asymmetry": 0.71, "Vzz_axis": "along its bonds to Pd and Rh", "isotope": "49Ti", "quadrupole_coupling_size_MHz": 1.16, "highest_NQR_line_MHz": 0.234}, "Rh1": {"Vzz_1e21_V_per_m2": 2.1, "asymmetry": 0.39}, "Rh2": {"Vzz_1e21_V_per_m2": 3.89, "asymmetry": 0.01}, "Rh3": {"Vzz_1e21_V_per_m2": 4.27, "asymmetry": 0.13}, "Pd": {"Vzz_1e21_V_per_m2": 4.85, "asymmetry": 0.11, "isotope": "105Pd", "quadrupole_coupling_size_MHz": 77.4, "highest_NQR_line_MHz": 23.2}}}, "structure": {"cell": {"a": 4.139, "b": 6.946, "c": 12.395}, "sites": [["Ti", "4g", 0, 0.2421, 0], ["Ti", "8l", 0, 0.2533, 0.3317], ["Rh", "2b", 0, 0.5, 0.5], ["Rh", "4i", 0, 0, 0.1691], ["Rh", "4j", 0.5, 0, 0.3373], ["Pd", "2c", 0.5, 0.5, 0]], "relaxed_in": "r²SCAN", "starting_structure": "a calculated one from the Alexandria database"}, "ground_state": {"method": "r²SCAN", "program": "our DFT code", "energy_above_hull_meV_per_atom": 34, "magnetic_order": "antiferromagnetic"}, "notes_on_the_results": {"notes": ["At Rh1, Rh2, Rh3 and Pd, a coarser mesh of k-points may change the gradient by up to a quarter, or by 0.04 × 10²¹ V/m² where it is small.", "The remaining notes are on the crystal's structure and ground state.", "Only some starts reach its moments, and DFT often gives such a metal moments that the real one lacks, so this one's may not be real."]}, "run_times": {"this_property": ["Our DFT code, r²SCAN single point with electric field gradients, 2 runs (24 atoms, spin-polarised): 56 s (270 k-points) and 61 s (560 k-points) on 16 vCPUs (AMD EPYC)."]}}